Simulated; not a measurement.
{"formula": "CoSbAsO6", "space_group": "P-31c", "property": "electric field gradients and quadrupole couplings", "method": {"name": "r²SCAN+U (U = 2.3 eV on Co)", "program": "dft", "known_error": "In our tests on 74 crystals, none a known magnet or with a U, 83 quadrupole couplings lay typically 10% from the measured ones, but small ones can be far off, and in four salts with nearly degenerate d orbitals Fe's Mössbauer splittings were mostly 1.6 to 3 times too large."}, "notes": ["The gradients are for atoms at rest. Vzz is the tensor's principal value of largest size. A coupling is the size of eQVzz/h, for the isotope's tabulated quadrupole moment Q (Stone, IAEA, INDC(NDS)-0833, 2021).", "Spin–orbit coupling is left out, which can move the gradients at and beside Sb. In our tests it moved some heavy elements' by next to nothing, and Bi's in Bi₂Se₃ by over half.", "The gradients are those of the magnetic state, whose order, uneven filling of the orbitals or slight distortion can give a site a gradient or an asymmetry that the structure's symmetry forbids. Where it makes a site's atoms differ, the largest is given. An NQR line leaves out the hyperfine field of that order, which would split it.", "The remaining notes are on the crystal's structure and ground state.", "In our tests on oxides, the gap in r²SCAN with a U missed measured ones by 0.5 eV on average, and was about as often too wide as too narrow.", "r²SCAN+U can choose the wrong magnetic order, or give one to a crystal that really has none."], "caution": "The crystal's structure or ground state is in some doubt; see the notes after the results.", "values": {"sites": {"Co": {"Vzz_1e21_V_per_m2": 8.83, "asymmetry": 0.0, "isotope": "59Co", "quadrupole_coupling_size_MHz": 89.7, "highest_NQR_line_MHz": 19.2}, "Sb": {"Vzz_1e21_V_per_m2": 7.15, "asymmetry": 0.0, "isotope": "121Sb", "quadrupole_coupling_size_MHz": 93.9, "highest_NQR_line_MHz": 28.2}, "As": {"Vzz_1e21_V_per_m2": 1.95, "asymmetry": 0.0, "Vzz_axis": "along c", "isotope": "75As", "quadrupole_coupling_size_MHz": 14.7, "highest_NQR_line_MHz": 7.34}, "O": {"Vzz_1e21_V_per_m2": -12.4, "asymmetry": 0.51, "isotope": "17O", "quadrupole_coupling_size_MHz": 7.67, "highest_NQR_line_MHz": 2.2}}}, "structure": {"cell": {"a": 5, "c": 8.946}, "sites": [["Co", "2b", 0, 0, 0], ["Sb", "2c", "1/3", "2/3", 0.25], ["As", "2d", "2/3", "1/3", 0.25], ["O", "12i", 0.0215, 0.3685, 0.6346]], "relaxed_in": "r²SCAN+U (U = 2.3 eV on Co)", "starting_structure": "a calculated one from the Alexandria database"}, "ground_state": {"method": "r²SCAN+U", "program": "dft", "energy_above_hull_meV_per_atom": 55, "magnetic_order": "antiferromagnetic"}, "notes_on_the_results": {"notes": ["By Löwdin's projections, As's p orbital along the axis of Vzz holds 0.66 electrons, and the two across it 0.67 each on average. These counts move charge from anions to cations, so they compare only between sites with like neighbours, and to about 0.03 electron. In our tests an imbalance of under 0.2 electron followed the gradient poorly.", "The remaining notes are on the crystal's structure and ground state.", "The electrons with a U may settle in several states, and this is the lowest that a search found in this cell."]}, "run_times": {"this_property": ["r²SCAN+U single point with electric field gradients (18 atoms, 320 k-points, spin-polarised): 20 s on 16 vCPUs (AMD EPYC).", "r²SCAN+U single point (18 atoms, 320 k-points, spin-polarised): 23 s on 16 vCPUs (AMD EPYC).", "Together these used 11 vCPU-minutes."]}}